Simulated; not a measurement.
{"material": "amorphous La₃₂Lu₃₀Al₂₀Hf₁₈ oxide", "family": "amorphous high-κ oxides", "design": {"base": "La", "second": "Hf", "second_percent": 18, "third": "Al", "third_percent": 20, "fourth": "Lu", "fourth_percent": 30, "nitrogen": 0}, "nominal_atomic_percent": {"Al": 7.72, "Hf": 6.95, "La": 12.36, "Lu": 11.58, "O": 61.39}, "method": "One cell of this glass, which learned potentials quenched from the melt and DFT then relaxed. One cell's values scatter about the glass's. Springs kept the hot anions from pairing. So fast a quench leaves more disorder than a real glass has, and the composition may really crystallise or unmix. VASP then calculated the cells in r²SCAN+rVV10 at one k-point, without spin. A cell counts as relaxed if no force is over 0.15 eV/Å. A learned potential proposes how the ions follow a strain or a field, and directions in which it slides are pinned. That can leave one cell's modulus a fifth too high. The moduli are Voigt's averages, an upper bound. Neighbours are counted within 1.32 times the cation's usual distance to its three nearest anions, and their means are over the cations. The mean bond length averages each kind of bond's median. The formation energy is from the elements' crystals and molecules, whose runs had their own cutoff and k-meshes, with no correction. The electrons' responses are plain r²SCAN's. The spectrum is of independent electrons on a finer mesh, with the empty bands raised by HSE06's shift. Tauc's line is fitted where α is 30,000 to 200,000 per cm, and no gap is given where it ends well below the cells' lowest transitions. The index is at 633 nm, from ε∞ in a finite field, with that spectrum's dispersion.", "check_against_measurements": {"summary": "Against measurements on dense films and bulk glasses of oxides and oxynitrides, this method's mean error, and its root-mean-square error in a change, were: density 1% low and 5% (45 cases); Young's modulus 18% low and 21% (29 cases); index 1% high and 3% (34 cases); dielectric constant κ 3% low and 37% (76 cases); Tauc gap 13% low and 23% (31 cases, and 1 with no value). Over amorphous materials of all sorts, they were 1% high and 2% for 50 bond lengths, and 1% high and 13% for 53 coordination numbers. No formation energy or thermal conductivity was compared.", "properties": {"density": {"bar": "met", "least_change_taken_as_resolved": "12%"}, "Young's modulus": {"bar": "missed, with an error in a change of 21% (23% among films), against a bar of 11% and 64% for predicting no change", "least_change_taken_as_resolved": "26%"}, "refractive index": {"bar": "missed, with an error in a change of 4.1% among films, against a bar of 3.5% and 19% for predicting no change", "least_change_taken_as_resolved": "7%"}, "dielectric constant κ": {"bar": "missed, with an error in a change of 37% (45% among films), against a bar of 15% and 90% for predicting no change", "least_change_taken_as_resolved": "57%"}, "Tauc gap": {"bar": "missed, with an error in a change of 23%, against a bar of 9% and 39% for predicting no change", "least_change_taken_as_resolved": "26%"}, "mean bond length": {"bar": "missed, with an error in a change of 2.7% among films, against a bar of 2% and 22% for predicting no change", "least_change_taken_as_resolved": "4%"}, "mean coordination number": {"bar": "missed, with an error in a change of 13% (15% among films), against a bar of 10% and 69% for predicting no change", "least_change_taken_as_resolved": "17%"}}}, "known_limit": "In the comparison with measurements, five of nine films with much La or Zr had a calculated κ of 1.6 to 1.8 times the measured one, though two of LaLuO₃ had a third too little. So a rise in κ that comes from adding either may not be real.", "atoms_in_the_cell": {"Al": 8, "Hf": 7, "La": 13, "Lu": 11, "O": 62}, "density_g_per_cm3": 7.254, "youngs_modulus_gpa": 100.9, "mean_coordination": 6.0, "mean_bond_length_angstrom": 2.251, "formation_energy_ev_per_atom": -3.653, "static_dielectric_constant": 18.765, "refractive_index": 1.99, "tauc_gap_ev": 5.493, "bulk_modulus_gpa": 94.232, "shear_modulus_gpa": 38.175, "electronic_dielectric_constant": 3.855, "hse06_gap_between_levels_at_gamma_ev": 5.121, "failures": [], "structure_from_the_learned_potential": {"cubic_cell_side_angstrom": 11.26, "positions_angstrom": {"Al": [[2.483, 4.354, 10.013], [7.395, 10.974, 4.325], [10.606, 8.089, 1.404], [4.873, 0.176, 1.775], [8.814, 2.705, 9.92], [10.664, 0.957, 1.958], [5.832, 4.688, 6.7], [4.254, 7.531, 6.435]], "Hf": [[10.603, 1.723, 4.835], [5.465, 11.147, 10.202], [8.439, 5.749, 8.394], [4.193, 8.368, 3.077], [2.857, 5.143, 4.73], [2.304, 9.271, 8.84], [0.449, 0.246, 7.463]], "La": [[2.274, 10.813, 4.626], [3.423, 2.398, 7.379], [6.994, 8.345, 1.557], [5.124, 7.569, 9.688], [8.26, 4.137, 4.624], [11.04, 6.759, 10.093], [7.169, 7.897, 5.398], [2.639, 6.361, 0.993], [2.492, 2.94, 2.088], [9.153, 10.32, 10.387], [11.035, 6.215, 3.939], [7.775, 1.246, 7.303], [5.554, 4.042, 10.4]], "Lu": [[1.198, 1.857, 10.299], [5.233, 2.086, 4.266], [8.64, 5.319, 0.934], [10.225, 8.601, 7.286], [10.854, 3.517, 7.771], [4.835, 10.414, 6.943], [10.04, 9.774, 4.269], [1.466, 6.192, 7.345], [7.74, 1.869, 1.713], [1.852, 10.139, 0.644], [5.46, 5.238, 2.564]], "O": [[6.791, 3.526, 2.922], [3.797, 1.077, 2.836], [1.452, 4.585, 3.408], [6.674, 5.862, 0.903], [6.349, 3.154, 5.831], [1.586, 3.93, 0.21], [9.245, 0.368, 1.107], [4.185, 0.809, 5.654], [3.673, 5.645, 10.163], [0.014, 0.158, 3.43], [9.887, 2.331, 2.861], [6.694, 9.635, 10.572], [3.183, 7.534, 7.823], [8.882, 0.548, 4.874], [5.531, 0.71, 8.334], [9.47, 7.966, 5.443], [1.307, 10.936, 9.583], [8.564, 3.535, 8.302], [10.387, 3.662, 5.374], [4.297, 9.773, 9.094], [6.634, 5.886, 9.269], [8.962, 5.606, 3.065], [8.993, 7.699, 8.762], [2.502, 9.323, 2.558], [3.552, 6.413, 3.201], [0.262, 6.583, 1.195], [5.362, 9.906, 2.501], [8.029, 1.096, 9.605], [6.607, 0.819, 3.265], [1.635, 6.711, 5.31], [4.683, 5.886, 5.894], [5.671, 8.247, 7.223], [10.447, 5.748, 7.481], [10.046, 10.503, 8.266], [5.07, 3.952, 8.066], [1.223, 2.019, 8.133], [6.002, 1.04, 0.617], [3.25, 2.779, 9.776], [2.32, 8.364, 10.655], [0.072, 10.092, 5.952], [7.984, 3.318, 0.104], [6.745, 10.591, 5.919], [9.06, 7.589, 0.722], [4.202, 4.301, 1.162], [9.386, 5.286, 10.156], [10.895, 8.38, 3.059], [4.047, 8.799, 5.17], [2.433, 10.556, 7.169], [4.082, 3.783, 3.887], [7.394, 5.601, 6.507], [1.148, 4.886, 9.019], [4.615, 7.686, 1.108], [10.163, 1.551, 6.908], [1.175, 1.328, 5.577], [3.88, 11.007, 0.275], [10.528, 2.489, 9.841], [7.976, 9.486, 3.624], [2.3, 4.324, 6.49], [0.923, 1.006, 1.022], [11.079, 9.338, 0.294], [0.704, 8.076, 8.302], [6.088, 7.26, 3.471]]}}, "structure_relaxed_by_dft": {"cubic_cell_side_angstrom": 11.23, "positions_angstrom": {"Al": [[2.499, 4.333, 9.986], [7.369, 10.955, 4.279], [10.56, 8.06, 1.395], [4.876, 0.191, 1.783], [8.788, 2.699, 9.863], [10.637, 0.961, 1.947], [5.829, 4.673, 6.713], [4.276, 7.497, 6.444]], "Hf": [[10.591, 1.745, 4.81], [5.458, 11.139, 10.183], [8.413, 5.76, 8.368], [4.177, 8.338, 3.091], [2.837, 5.129, 4.722], [2.314, 9.258, 8.848], [0.441, 0.231, 7.455]], "La": [[2.276, 10.79, 4.628], [3.416, 2.368, 7.356], [6.962, 8.322, 1.555], [5.108, 7.542, 9.731], [8.224, 4.121, 4.615], [11.033, 6.704, 10.071], [7.144, 7.894, 5.369], [2.601, 6.338, 1.003], [2.469, 2.926, 2.094], [9.129, 10.22, 10.35], [10.99, 6.2, 3.941], [7.745, 1.254, 7.27], [5.557, 3.994, 10.397]], "Lu": [[1.192, 1.859, 10.275], [5.223, 2.07, 4.247], [8.63, 5.315, 0.933], [10.214, 8.539, 7.267], [10.86, 3.534, 7.705], [4.83, 10.361, 6.941], [10.018, 9.759, 4.244], [1.501, 6.197, 7.333], [7.729, 1.861, 1.683], [1.862, 10.119, 0.679], [5.441, 5.221, 2.547]], "O": [[6.773, 3.491, 2.916], [3.76, 1.061, 2.84], [1.436, 4.573, 3.402], [6.644, 5.843, 0.857], [6.333, 3.131, 5.844], [1.575, 3.951, 0.21], [9.23, 0.341, 1.103], [4.183, 0.799, 5.646], [3.656, 5.644, 10.145], [0.025, 0.178, 3.42], [9.872, 2.35, 2.821], [6.68, 9.623, 10.6], [3.202, 7.537, 7.822], [8.83, 0.606, 4.81], [5.515, 0.722, 8.311], [9.442, 7.943, 5.406], [1.286, 10.908, 9.565], [8.539, 3.542, 8.253], [10.371, 3.691, 5.353], [4.305, 9.757, 9.098], [6.606, 5.852, 9.209], [8.891, 5.637, 3.083], [8.952, 7.708, 8.773], [2.486, 9.298, 2.589], [3.526, 6.387, 3.183], [0.184, 6.516, 1.202], [5.328, 9.866, 2.484], [7.994, 1.094, 9.575], [6.544, 0.775, 3.183], [1.643, 6.718, 5.294], [4.666, 5.85, 5.894], [5.693, 8.218, 7.221], [10.443, 5.813, 7.464], [10.0, 10.469, 8.236], [5.051, 3.924, 8.065], [1.225, 2.007, 8.101], [5.958, 1.1, 0.6], [3.251, 2.745, 9.778], [2.334, 8.333, 10.656], [0.083, 10.069, 5.94], [7.954, 3.317, 0.074], [6.736, 10.559, 5.875], [9.016, 7.602, 0.688], [4.187, 4.249, 1.15], [9.359, 5.265, 10.111], [10.888, 8.36, 3.037], [4.062, 8.758, 5.17], [2.435, 10.534, 7.17], [4.063, 3.77, 3.887], [7.381, 5.592, 6.477], [1.165, 4.848, 8.983], [4.597, 7.639, 1.116], [10.142, 1.545, 6.859], [1.186, 1.359, 5.544], [3.871, 10.983, 0.291], [10.496, 2.488, 9.793], [7.96, 9.473, 3.568], [2.266, 4.298, 6.47], [0.935, 1.002, 1.034], [11.062, 9.292, 0.282], [0.729, 8.069, 8.316], [6.055, 7.224, 3.472]]}}, "run_times": ["melt and quench on the learned potential PET-MAD-S 1.6 (with VASP's single points, to correct its pressure), 6 runs (101 atoms): 7,446 to 23,428 s each on 4 vCPUs (AMD EPYC, Intel Xeon).", "r²SCAN+rVV10 relaxation in VASP, 6 runs (101 atoms): 1,736 to 9,022 s each on 16 vCPUs (AMD EPYC).", "r²SCAN response to a field in VASP, 4 runs (101 atoms): 2,536 to 5,132 s each on 16 vCPUs (AMD EPYC, Intel Xeon).", "r²SCAN+rVV10 force constants in VASP, 4 runs (101 atoms): 2,004 to 2,805 s each on 16 vCPUs (AMD EPYC).", "r²SCAN+rVV10 elastic constants in VASP, 5 runs (101 atoms): 2,019 to 3,668 s each on 16 vCPUs (AMD EPYC, Intel Xeon).", "HSE06 levels in VASP, 4 runs (101 atoms): 591 to 2,032 s each on 16 vCPUs (AMD EPYC, Intel Xeon).", "r²SCAN optical spectrum in VASP, 4 runs (101 atoms): 1,478 to 2,630 s each on 16 vCPUs (AMD EPYC, Intel Xeon).", "r²SCAN+rVV10 elastic constants in VASP, with no result: 3,079 s on 16 vCPUs (AMD EPYC)."]}